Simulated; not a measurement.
{"material": "amorphous SiO₂/largely crystalline HfO₂ with an oxide layer of 75% V and 25% Tc", "family": "dipole layers between amorphous silica and largely crystalline hafnia", "design": {"dopant": "Tc", "codopant": "V", "share": 75}, "added_cations_1e14_per_cm2": {"Tc": 1.81, "V": 5.44}, "method": "Learned potentials made this structure. NEP89 quenched the two films, and PET-MAD relaxed them, and then, with every mass set to 25 u, melted the middle of the stack at 5000 K, held it at 3200 K for 4.5 ps, cooled it to 1400 K in 9 ps and then to 100 K, and relaxed it. r²SCAN at 500 eV (PAW, Γ point, dipole correction) then relaxed it for up to 12 steps, towards 0.12 eV/Å. Atoms tagged 0 stayed where the potentials put them, and those tagged 2 moved as one body. The undoped stacks' and crystalline oxides' values were calculated beforehand in the DFT code, with the same PAW files. A threshold shift is the vacuum step of a blank, which is the same stack with a layer of HfO₂, less this stack's. In trials with Tc alone, no chain of bonds joined the silica to the hafnia in 8 of 11 cells. The shift of such a cell is that of two separate faces with the oxide between them, and not of a bonded gate stack.", "check_against_measurements": "This method missed its check: for six elements, differences between mean shifts were 0.32 V off, where 0.25 was allowed and predicting no change gives 0.44. That supports a large change's direction, and not its size. The other quantities are unchecked. No measured shift was compared for Tc. No measured shift was compared for V.", "limits": "There is no silicon channel, gate metal or fixed charge, and the layer was put at the interface by hand. The potentials have no explicit long-range electrostatics. PET-MAD's energies favour large dipoles more than r²SCAN's do, so it probably exaggerates differences between layers. The slab's free faces can set its gap. The melt's height is fixed by an assumed volume for each oxide, which the added thickness mostly repeats.", "note": "This is one small glass. Its step scatters from glass to glass by 0.6 to 1.2 V, depending on the layer, so only the mean of many is a prediction. A state's shares are as the DFT code divides it among the atoms, and another division would give other shares.", "zero_of_the_shifts": "The blank only adds HfO₂ to HfO₂, which should shift nothing, yet its vacuum step lies 0.26 ± 0.05 V from that of the stack with no layer, for an unknown cause. So the zero of these shifts is unsure by about that much, and those from the blank were mostly more negative than the measured ones. This layer's mean shift is negative from the blank and positive from the stack with no layer, so the calculation doesn't show which way it moves a threshold.", "r2SCAN": {"vacuum_step_hafnia_less_silica_eV": -0.476, "slab_gap_eV": 1.775, "highest_filled_state_shares": {"Si": 0.0, "O": 0.96, "Hf": 0.04, "V": 0.0, "Tc": 0.0}, "lowest_empty_state_shares": {"Si": 0.0, "O": 0.24, "Hf": 0.02, "V": 0.73, "Tc": 0.0}, "threshold_shift_V": -1.303, "largest_force_left_eV_per_angstrom": 0.712, "dopants": {"Tc": {"effective_coordination_number": 3.92, "oxygen_bond_angstrom": 1.706, "share_of_its_oxygens_on_Si": 0.0, "share_of_its_oxygens_on_Hf": 0.5}, "V": {"effective_coordination_number": 3.91, "oxygen_bond_angstrom": 1.725, "share_of_its_oxygens_on_Si": 0.18, "share_of_its_oxygens_on_Hf": 0.55}}, "Si_O_Si_bridges": 46, "oxygens_on_one_Si": 4, "O_O_bonds": 0}, "structure_from_the_learned_potentials": {"cell_angstrom": [10.5, 10.5, 31.0], "elements": "Si O O Si O O O O O O O O O O Si O O O O Si O Si O Si O O O Si O O Si O Si Si O O O O O Si O O Si Si Si Si Si O O O O O O Si Si O O O Si Si Si Si O O O O O O Si Si O O O O O Hf O O Hf Hf O O O Hf Hf O Hf O Hf O O Hf O O O O O O O O O O Hf Hf O Hf O Hf Hf Hf O O Hf O O O O O O O O Hf O O O O O O Hf O O Hf O Hf Hf O Hf O Hf Hf Hf O O O O V O Tc O O O O O O O O O V O V O O O O V O O V O Tc V O O O", "tags": "011000001100101101111111010100100110011011101011111001101100001100000110122221121212221222111222221221211121111121112211121121211222111122212122111111111111111111111111111111", "positions_angstrom": [[5.218, 5.362, 8.123], [1.365, 6.258, 11.849], [8.019, 3.923, 9.395], [4.324, 3.213, 6.234], [1.137, 1.319, 6.05], [6.629, 0.207, 6.252], [0.399, 10.289, 8.204], [4.559, 6.758, 7.564], [2.212, 4.41, 10.206], [9.72, 2.456, 13.024], [2.836, 3.386, 5.592], [2.194, 7.564, 6.78], [0.89, 8.086, 9.966], [7.838, 1.337, 8.37], [1.522, 3.14, 9.481], [9.753, 5.94, 10.226], [4.456, 1.588, 6.363], [9.154, 9.358, 10.004], [5.662, 6.768, 11.934], [8.637, 1.513, 12.305], [5.216, 5.395, 9.744], [4.53, 9.693, 9.488], [3.858, 0.024, 10.641], [5.885, 2.558, 11.772], [0.028, 6.51, 5.632], [9.1, 10.469, 12.507], [10.154, 7.907, 7.785], [0.237, 7.01, 11.008], [5.563, 3.87, 5.358], [4.366, 4.037, 7.657], [0.474, 3.049, 13.854], [4.326, 9.26, 6.411], [7.028, 4.199, 6.06], [9.441, 4.699, 9.208], [9.949, 7.934, 12.079], [3.38, 8.829, 8.776], [7.637, 2.713, 6.268], [5.623, 8.699, 10.13], [4.311, 2.156, 12.0], [1.472, 2.885, 6.328], [3.71, 5.151, 12.088], [7.517, 8.533, 11.911], [5.984, 8.297, 11.643], [0.607, 7.782, 6.462], [2.17, 4.875, 11.77], [0.201, 0.11, 6.583], [8.96, 9.124, 11.622], [6.055, 4.154, 11.96], [10.4, 3.712, 15.208], [7.048, 1.825, 12.684], [5.213, 9.302, 12.679], [1.792, 2.91, 7.92], [9.182, 0.542, 6.271], [5.147, 5.359, 11.376], [7.721, 2.332, 9.622], [9.522, 5.233, 7.681], [6.214, 2.212, 10.218], [2.051, 1.888, 10.367], [10.381, 8.952, 9.017], [7.81, 1.194, 6.768], [5.103, 0.162, 6.804], [3.623, 8.076, 7.35], [10.453, 3.476, 9.539], [8.746, 1.767, 10.722], [5.194, 0.178, 8.412], [0.514, 9.245, 5.747], [6.644, 5.122, 7.355], [0.252, 3.848, 5.855], [9.777, 5.136, 6.094], [3.127, 1.217, 11.367], [1.449, 3.846, 12.813], [8.309, 4.967, 5.372], [9.47, 6.486, 17.018], [5.404, 8.399, 23.817], [5.405, 5.68, 23.633], [1.907, 6.934, 25.215], [1.906, 5.681, 23.633], [6.859, 1.891, 22.018], [4.953, 8.316, 17.274], [5.402, 1.679, 25.206], [7.051, 9.528, 22.014], [3.652, 0.386, 25.571], [3.987, 1.788, 21.496], [7.153, 9.516, 24.103], [0.154, 4.272, 24.12], [1.901, 3.154, 23.824], [5.221, 0.97, 18.195], [7.151, 2.826, 25.64], [8.901, 1.679, 25.209], [8.904, 3.157, 23.828], [4.698, 6.314, 16.515], [8.976, 1.607, 21.668], [4.738, 3.884, 15.059], [7.153, 8.081, 25.637], [1.897, 0.43, 23.62], [8.908, 5.685, 23.639], [8.901, 0.432, 23.62], [1.906, 8.401, 23.816], [7.089, 1.654, 17.552], [0.152, 2.825, 25.642], [5.402, 0.428, 23.619], [3.618, 10.412, 17.318], [3.654, 4.269, 24.113], [2.146, 0.787, 21.431], [8.692, 3.179, 20.427], [5.439, 3.43, 21.374], [3.656, 8.082, 25.636], [2.036, 5.234, 21.371], [8.795, 5.114, 21.269], [8.812, 8.937, 21.186], [7.089, 4.472, 22.05], [3.736, 4.393, 22.004], [5.405, 6.932, 25.216], [1.87, 9.739, 14.978], [3.746, 9.748, 21.987], [0.469, 1.764, 21.645], [7.151, 0.384, 25.576], [3.657, 5.637, 25.588], [2.001, 9.752, 20.04], [5.294, 7.18, 20.706], [8.744, 9.735, 16.911], [3.655, 9.517, 24.099], [2.389, 7.08, 21.133], [9.309, 3.14, 17.731], [7.155, 5.638, 25.593], [4.85, 8.539, 15.211], [8.905, 8.403, 23.825], [10.496, 9.405, 22.018], [5.592, 0.398, 21.507], [5.404, 3.153, 23.821], [0.162, 5.638, 25.596], [1.901, 1.679, 25.208], [8.943, 1.524, 15.748], [1.84, 10.229, 18.076], [7.466, 3.429, 18.759], [1.464, 3.317, 17.262], [0.156, 9.519, 24.101], [0.149, 0.384, 25.576], [8.907, 6.936, 25.221], [3.6, 8.4, 20.427], [7.154, 4.271, 24.118], [4.229, 0.64, 14.559], [3.652, 2.826, 25.637], [0.159, 8.082, 25.635], [6.388, 7.297, 18.373], [2.578, 3.045, 18.466], [1.392, 1.885, 14.595], [5.695, 5.06, 15.785], [3.461, 8.056, 18.475], [2.275, 0.464, 12.538], [2.17, 1.546, 19.278], [6.133, 9.956, 17.128], [4.108, 2.69, 17.772], [8.68, 0.238, 20.358], [9.173, 8.291, 19.198], [6.97, 10.291, 14.724], [0.521, 0.96, 17.203], [7.767, 0.341, 16.362], [2.521, 4.308, 19.621], [10.278, 2.459, 16.584], [0.92, 8.376, 17.62], [5.841, 4.743, 19.743], [6.65, 5.764, 14.602], [6.726, 4.345, 17.012], [2.448, 0.53, 14.272], [7.921, 7.002, 21.061], [0.422, 6.14, 19.377], [6.534, 6.44, 19.83], [0.162, 4.676, 21.92], [10.231, 7.264, 18.282], [5.38, 9.839, 14.324], [5.959, 2.225, 19.728], [8.171, 5.345, 19.317], [5.069, 10.084, 19.697]]}, "structure_after_r2SCAN": {"cell_angstrom": [10.5, 10.5, 31.0], "elements": "Si O O Si O O O O O O O O O O Si O O O O Si O Si O Si O O O Si O O Si O Si Si O O O O O Si O O Si Si Si Si Si O O O O O O Si Si O O O Si Si Si Si O O O O O O Si Si O O O O O Hf O O Hf Hf O O O Hf Hf O Hf O Hf O O Hf O O O O O O O O O O Hf Hf O Hf O Hf Hf Hf O O Hf O O O O O O O O Hf O O O O O O Hf O O Hf O Hf Hf O Hf O Hf Hf Hf O O O O V O Tc O O O O O O O O O V O V O O O O V O O V O Tc V O O O", "tags": "011000001100101101111111010100100110011011101011111001101100001100000110122221121212221222111222221221211121111121112211121121211222111122212122111111111111111111111111111111", "positions_angstrom": [[5.218, 5.362, 8.123], [1.415, 6.344, 11.843], [8.015, 3.94, 9.399], [4.324, 3.213, 6.234], [1.137, 1.319, 6.05], [6.629, 0.207, 6.252], [0.399, 10.289, 8.204], [4.559, 6.758, 7.564], [2.133, 4.529, 10.126], [9.737, 2.288, 13.089], [2.836, 3.386, 5.592], [2.194, 7.564, 6.78], [0.908, 8.117, 9.958], [7.838, 1.337, 8.37], [1.504, 3.196, 9.466], [9.786, 5.952, 10.228], [4.456, 1.588, 6.363], [9.126, 9.318, 9.987], [5.435, 6.827, 11.963], [8.59, 1.478, 12.315], [5.21, 5.41, 9.746], [4.489, 9.736, 9.51], [3.74, 0.074, 10.615], [5.887, 2.609, 11.761], [0.028, 6.51, 5.632], [8.888, 10.397, 12.484], [10.154, 7.907, 7.785], [0.258, 7.047, 11.004], [5.563, 3.87, 5.358], [4.366, 4.037, 7.657], [0.392, 3.145, 13.827], [4.326, 9.26, 6.411], [7.028, 4.199, 6.06], [9.439, 4.712, 9.21], [9.971, 7.965, 12.075], [3.38, 8.829, 8.776], [7.637, 2.713, 6.268], [5.57, 8.827, 10.262], [4.325, 2.194, 11.978], [1.472, 2.885, 6.328], [3.664, 5.041, 12.05], [7.507, 8.3, 11.85], [5.932, 8.328, 11.751], [0.607, 7.782, 6.462], [2.116, 4.912, 11.716], [0.201, 0.11, 6.583], [8.882, 9.052, 11.599], [6.048, 4.209, 11.959], [10.161, 3.957, 15.02], [7.022, 1.864, 12.688], [5.351, 9.349, 12.886], [1.792, 2.91, 7.92], [9.182, 0.542, 6.271], [5.091, 5.382, 11.379], [7.732, 2.342, 9.623], [9.522, 5.233, 7.681], [6.222, 2.248, 10.214], [2.051, 2.007, 10.405], [10.381, 8.952, 9.017], [7.81, 1.194, 6.768], [5.103, 0.162, 6.804], [3.623, 8.076, 7.35], [10.425, 3.466, 9.513], [8.743, 1.788, 10.743], [5.194, 0.178, 8.412], [0.514, 9.245, 5.747], [6.644, 5.122, 7.355], [0.252, 3.848, 5.855], [9.777, 5.136, 6.094], [3.104, 1.289, 11.388], [1.28, 3.913, 12.69], [8.309, 4.967, 5.372], [8.416, 7.745, 16.923], [4.68, 8.973, 24.051], [4.681, 6.254, 23.866], [1.183, 7.509, 25.448], [1.182, 6.255, 23.866], [6.059, 2.404, 22.06], [4.341, 9.17, 17.632], [4.678, 2.253, 25.44], [6.383, 10.133, 22.243], [2.928, 0.96, 25.804], [3.304, 2.384, 21.627], [6.429, 10.091, 24.337], [-0.57, 4.846, 24.354], [1.177, 3.728, 24.058], [4.668, 1.826, 18.363], [6.427, 3.4, 25.874], [8.177, 2.253, 25.442], [8.18, 3.732, 24.061], [3.984, 7.08, 16.992], [8.226, 2.204, 21.898], [4.038, 4.762, 15.389], [6.429, 8.655, 25.87], [1.173, 1.005, 23.853], [8.184, 6.26, 23.872], [8.177, 1.006, 23.853], [1.182, 8.975, 24.05], [6.548, 2.421, 17.666], [-0.572, 3.4, 25.875], [4.678, 1.002, 23.852], [3.07, 11.209, 17.464], [2.93, 4.843, 24.346], [1.415, 1.458, 21.665], [8.072, 3.777, 20.638], [4.721, 4.012, 21.532], [2.931, 8.657, 25.869], [1.307, 5.759, 21.662], [8.028, 5.718, 21.513], [8.162, 9.534, 21.423], [6.392, 4.965, 22.274], [3.012, 4.948, 22.248], [4.681, 7.507, 25.449], [1.849, 10.033, 15.057], [2.942, 10.335, 22.186], [-0.278, 2.375, 21.914], [6.427, 0.959, 25.809], [2.933, 6.212, 25.821], [1.213, 10.484, 20.26], [4.443, 8.228, 21.083], [8.229, 10.625, 17.577], [2.931, 10.092, 24.333], [1.384, 7.595, 21.151], [8.811, 3.856, 17.743], [6.431, 6.212, 25.827], [4.643, 9.036, 15.559], [8.181, 8.978, 24.059], [9.818, 9.974, 22.263], [4.838, 0.853, 21.741], [4.68, 3.727, 24.055], [-0.562, 6.213, 25.83], [1.177, 2.253, 25.441], [8.384, 2.118, 15.865], [1.304, 10.95, 18.261], [7.103, 4.13, 18.877], [0.852, 4.098, 17.37], [-0.568, 10.094, 24.335], [-0.575, 0.958, 25.81], [8.183, 7.51, 25.455], [2.596, 8.992, 20.667], [6.43, 4.846, 24.352], [4.222, 0.94, 14.544], [2.928, 3.401, 25.87], [-0.565, 8.656, 25.868], [5.68, 8.17, 18.784], [1.843, 3.762, 18.647], [1.463, 2.212, 14.65], [4.994, 5.885, 16.185], [2.639, 8.971, 18.665], [2.255, 0.624, 12.606], [1.403, 2.26, 19.442], [5.564, 10.737, 17.309], [3.406, 3.432, 18.018], [8.043, 0.811, 20.598], [8.758, 8.721, 19.623], [6.84, 10.573, 15.08], [0.044, 1.665, 17.174], [7.254, 1.012, 16.727], [1.718, 4.989, 19.854], [9.751, 3.061, 16.588], [0.138, 9.357, 17.596], [4.902, 5.784, 20.233], [5.951, 6.66, 15.044], [6.03, 5.095, 17.35], [2.444, 0.805, 14.335], [7.113, 7.629, 21.404], [-0.143, 6.783, 18.516], [5.661, 7.315, 20.298], [-0.592, 5.29, 22.136], [9.484, 8.149, 18.131], [5.34, 10.088, 14.493], [5.384, 3.261, 19.745], [7.458, 5.985, 19.584], [4.465, 10.927, 19.799]]}, "run_times": ["melt and quench of 2 cells with the learned potential PET-MAD, 64 runs (174 atoms): 2,580 to 5,944 s each on 4 vCPUs (AMD EPYC, Intel Xeon).", "r²SCAN relaxation, 127 runs (174 atoms): 127 to 1,290 s each on 16 vCPUs (AMD EPYC, Intel Xeon).", "HSE06 single point, 4 runs (174 atoms): 1,443 to 2,003 s each on 16 vCPUs (Intel Xeon)."]}